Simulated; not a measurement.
{"formula": "TaCo2", "space_group": "P6_3/mmc", "property": "Bader charges", "method": {"name": "r²SCAN, with Bader's analysis of the density", "program": "our DFT code", "known_error": "In our tests on over 100 crystals, our DFT code's and VASP's mean charges of an element differed by 0.01 e in the median, and by about 0.3 e at most, in perchlorates, where our DFT code's match a calculation with all the electrons."}, "notes": ["A Bader charge is not an oxidation state: in a salt it's usually smaller, and in an alloy it also counts how the atoms share the space.", "Our own script averages the atoms' charges, and gives any maximum of the density on a bond between two like atoms of a non-metal or metalloid to those atoms.", "Electrons between the atoms, as in an electride, count as an atom's unless the density has a maximum there.", "The values leave out spin–orbit coupling.", "The remaining notes are on the crystal's structure and ground state.", "r²SCAN puts the magnetic metals Cr, Fe and Co too low in energy beside many of their compounds, so one that has been made can seem unstable, most of all where that element is among its competing phases.", "r²SCAN can give a metal moments that are too large, or that the real one lacks, and can choose the wrong order."], "caution": "The crystal's structure or ground state is in some doubt; see the notes after the results.", "values": {"mean_charges_e": {"Ta": 0.9, "Co": -0.45}, "mean_basin_volumes_Å3": {"Ta": 14.6, "Co": 12.0}}, "structure": {"cell": {"a": 4.775, "c": 15.626}, "sites": [["Ta", "4e", 0, 0, 0.0947], ["Ta", "4f", "1/3", "2/3", 0.1563], ["Co", "4f", "1/3", "2/3", 0.6246], ["Co", "6g", 0.5, 0, 0], ["Co", "6h", 0.8359, 0.6718, 0.25]], "relaxed_in": "r²SCAN", "starting_structure": "a calculated one from the Materials Project"}, "ground_state": {"method": "r²SCAN", "program": "our DFT code", "energy_above_hull_meV_per_atom": 43, "magnetic_order": "ferromagnetic"}, "notes_on_the_results": {"notes": ["The remaining notes are on the crystal's structure and ground state.", "Another structure of this formula, one built by analogy in space group I4/mmm, lies 21 meV per atom below the crystal.", "Another structure of this formula, a measured one (COD 1525074) in space group Fd-3m, lies 9 meV per atom below the crystal."]}, "run_times": {"this_property": ["Our DFT code, r²SCAN single point with Bader charges (24 atoms, 484 k-points, spin-polarised): 2.5 min on 16 vCPUs (AMD EPYC)."]}}